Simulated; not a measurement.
{"formula": "Bi2ZrO5", "space_group": "Pnma", "property": "electronic permittivity and Born charges", "method": {"name": "HSE06 perturbation theory, with the ions held, on the structure from r²SCAN", "program": "dft", "known_error": "In our tests of HSE06 on 19 crystals without moments, the electronic permittivity was typically 2% from the measured one, and at worst 35% too low."}, "notes": ["Those differ slightly, which adds to the error of any difference between the runs, and can by itself fail a check.", "The indices and the reflectance, at normal incidence, hold well below the gap and above the vibrations, and the polarisability is by Clausius and Mossotti's relation. A single permittivity is a mean over directions, and the single index and the reflectance follow from the mean electronic permittivity. The principal indices are listed lowest first, and the birefringence is their spread.", "Tensors have x along a and y in the plane of a and b, and a Born tensor is that of the atom at its site's listed position, with a row for each direction of the field. An element's sites are numbered in the structure's order.", "The structure's stability wasn't tested in HSE06.", "The values leave out spin–orbit coupling.", "The remaining notes are on the crystal's structure and ground state.", "The gap in r²SCAN is typically 20 to 30% too narrow, by our tests.", "With spin–orbit coupling a gap in r²SCAN is usually too narrow, so it needn't be nearer the real one than the gap without."], "caution": "Some of these results are doubtful; see the notes after them.", "values": {"electronic_permittivity": 6.28, "refractive_index": 2.51, "principal_refractive_indices": [2.4, 2.54, 2.574], "birefringence": 0.174, "reflectance_below_the_gap": 0.185, "electronic_polarisability_Å3_per_formula_unit": 16.3, "electronic_permittivity_tensor": [[6.45, 0, 0], [0, 6.63, 0], [0, 0, 5.76]], "born_charges_e": [{"site": "Bi", "mean": 4.97, "tensor": [[4.92, 0.13, -0.43], [0.32, 5.62, -0.66], [-0.24, -0.4, 4.37]]}, {"site": "Zr", "mean": 5.52, "tensor": [[6.17, 0, -0.13], [0, 5.34, 0], [0.08, 0, 5.03]]}, {"site": "O1", "mean": -3.26, "tensor": [[-3.57, 0, 0.48], [0, -3.8, 0], [0.3, 0, -2.4]]}, {"site": "O2", "mean": -3.05, "tensor": [[-3.22, 0, 0.14], [0, -3.48, 0], [0.15, 0, -2.44]]}, {"site": "O3", "mean": -3.26, "tensor": [[-3.71, 0, -0.16], [0, -3.7, 0], [0.36, 0, -2.36]]}, {"site": "O4", "mean": -2.95, "tensor": [[-2.76, -0.06, 0.77], [0, -2.81, -0.53], [0.55, -0.3, -3.29]]}]}, "structure": {"cell": {"a": 9.943, "b": 6.845, "c": 6.28}, "sites": [["Bi", "8d", 0.1731, 0.0003, 0.0208], ["Zr", "4c", 0.4978, 0.25, 0.9387], ["O", "4c", 0.2069, 0.25, 0.6632], ["O", "4c", 0.314, 0.25, 0.1345], ["O", "4c", 0.4917, 0.25, 0.587], ["O", "8d", 0.0843, 0.0308, 0.3464]], "relaxed_in": "r²SCAN", "starting_structure": "a calculated one from the Alexandria database"}, "ground_state": {"method": "r²SCAN", "program": "dft", "energy_above_hull_meV_per_atom": 53, "magnetic_order": "none"}, "notes_on_the_results": {"notes": ["The field's k-mesh was a little too coarse. So HSE06's response is corrected by two thirds of the change that r²SCAN shows from that mesh to a converged one, since HSE06's electronic permittivity changed by about that share in our tests. Uncorrected, the mean electronic permittivity is 6.25.", "The remaining notes are on the crystal's structure and ground state.", "The ground state's band edges weren't searched for again with spin–orbit coupling, so its gap with that may be too wide."]}, "run_times": {"this_property": ["HSE06 single point (32 atoms, 18 k-points): 33 s on 16 vCPUs (AMD EPYC).", "HSE06 DFPT permittivity and Born charges with their ground state (32 atoms, 18 k-points): 22 min on 32 vCPUs (AMD EPYC).", "r²SCAN DFPT permittivity and Born charges with their ground state (32 atoms, 18 k-points): 2.8 min on 16 vCPUs (AMD EPYC).", "r²SCAN DFPT permittivity and Born charges with their ground state (32 atoms, 36 k-points, further k-points of its own for the field's response): 2.4 min on 16 vCPUs (AMD EPYC).", "Together these used 13 vCPU-hours."]}}